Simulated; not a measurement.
{"material": "amorphous SiO₂/largely crystalline HfO₂ with an oxide layer of 50% Dy and 50% Ti", "family": "dipole layers between amorphous silica and largely crystalline hafnia", "design": {"dopant": "Dy", "codopant": "Ti", "share": 50}, "added_cations_1e14_per_cm2": {"Dy": 3.63, "Ti": 3.63}, "method": "Learned potentials made this structure. NEP89 quenched the two films, and PET-MAD relaxed them, and then, with every mass set to 25 u, melted the middle of the stack at 5000 K, held it at 3200 K for 4.5 ps, cooled it to 1400 K in 9 ps and then to 100 K, and relaxed it. r²SCAN in our DFT code at 500 eV (PAW, Γ point, dipole correction) then relaxed it for up to 12 steps, towards 0.12 eV/Å. Atoms tagged 0 stayed where the potentials put them, and those tagged 2 moved as one body. The undoped stacks' and crystalline oxides' values were calculated beforehand in our DFT code, with the same PAW files. A threshold shift is the vacuum step of a blank, which is the same stack with a layer of HfO₂, less this stack's. The learned potential is poor for open 4f shells, so it melted Y in place of Dy, and only the DFT relaxation tells the two apart. There Dy is trivalent, with its 4f electrons held in the core, so their levels are left out of the gap.", "check_against_measurements": "This method missed its check: for six elements, differences between mean shifts were 0.32 V off, where 0.25 was allowed and predicting no change gives 0.44. That supports a large change's direction, and not its size. The other quantities are unchecked. Measured with Dy alone, in other stacks: about −0.25 V from a 1 nm cap, of which an unknown share reached the interface (Van Elshocht et al., Journal of Vacuum Science and Technology B 27, 209, 2009). Measured with Ti alone, in other stacks: about +0.25 V for 1 nm of its oxide (Maeng et al., Applied Physics Letters 96, 082905, 2010).", "limits": "There is no silicon channel, gate metal or fixed charge, and the layer was put at the interface by hand. The potentials have no explicit long-range electrostatics. PET-MAD's energies favour large dipoles more than r²SCAN's do, so it probably exaggerates differences between layers. The slab's free faces can set its gap. The melt's height is fixed by an assumed volume for each oxide, which the added thickness mostly repeats.", "note": "This is one small glass. Its step scatters from glass to glass by 0.6 to 1.2 V, depending on the layer, so only the mean of many is a prediction. A state's shares are as our DFT code divides it among the atoms, and another division would give other shares.", "caution": "Some of these results are doubtful; see the notes after them.", "zero_of_the_shifts": "The blank only adds HfO₂ to HfO₂, which should shift nothing, yet its vacuum step lies 0.26 ± 0.05 V from that of the stack with no layer, for an unknown cause. So the zero of these shifts is unsure by about that much, and those from the blank were mostly more negative than the measured ones. This layer's mean shift is negative from the blank and positive from the stack with no layer, so the calculation doesn't show which way it moves a threshold.", "threshold_shift_of_all_cells_V": {"mean": -0.219, "standard_error": 0.068, "cells": 127, "mean_from_the_stack_with_no_layer": 0.053}, "r2SCAN": {"vacuum_step_hafnia_less_silica_eV": -2.571, "slab_gap_eV": 0.478, "highest_filled_state_shares": {"O": 0.92, "Si": 0.08, "Hf": 0.0, "Ti": 0.0, "Dy": 0.0}, "lowest_empty_state_shares": {"O": 0.22, "Si": 0.0, "Hf": 0.03, "Ti": 0.74, "Dy": 0.0}, "threshold_shift_V": 1.605, "largest_force_left_eV_per_angstrom": 0.116, "dopants": {"Dy": {"effective_coordination_number": 5.05, "oxygen_bond_angstrom": 2.266, "share_of_its_oxygens_on_Si": 0.5, "share_of_its_oxygens_on_Hf": 0.5}, "Ti": {"effective_coordination_number": 4.82, "oxygen_bond_angstrom": 1.908, "share_of_its_oxygens_on_Si": 0.24, "share_of_its_oxygens_on_Hf": 0.71}}, "Si_O_Si_bridges": 42, "oxygens_on_one_Si": 12, "O_O_bonds": 0}, "HSE06_on_that_structure": {"vacuum_step_hafnia_less_silica_eV": -2.702, "slab_gap_eV": 1.732}, "structure_from_the_learned_potentials": {"cell_angstrom": [10.5, 10.5, 29.0], "elements": "O Si Si Si O O O Si O O O O O O O Si O O Si Si O O Si O O Si O O Si O Si O Si O Si O O O Si O O O O O Si Si O O O Si O O O O Si O O Si O O O O O Si O Si O Si Si Si O O O O Hf O O O Hf Hf O Hf O Hf Hf O O Hf O O O O Hf O O O O Hf Hf O O O Hf O O Hf O O O O Hf O Hf Hf O O Hf Hf Hf O O O O O O O O O Hf O O Hf Hf Hf Hf O O O O Hf O O O O O O Ti O O Dy Ti O O O O Ti Dy O O Dy O O O O Dy Ti", "tags": "0001010110010101001110110111000101111000000100001001010101111010110001011212121111122222121211121222222211212221121212112122121111212212112221111111111111111111111111", "positions_angstrom": [[7.743, 0.365, 5.533], [9.655, 6.299, 8.152], [7.18, 1.645, 6.408], [9.046, 6.864, 11.262], [1.966, 5.513, 5.735], [2.808, 3.789, 9.731], [10.245, 7.582, 7.367], [2.185, 9.426, 10.28], [0.632, 9.744, 10.529], [6.762, 8.245, 5.339], [7.498, 1.3, 7.986], [9.073, 0.64, 9.665], [8.402, 5.485, 7.501], [5.151, 8.471, 15.392], [0.429, 5.288, 8.074], [8.105, 0.554, 13.843], [3.124, 0.401, 6.76], [3.268, 7.054, 7.498], [0.62, 10.484, 14.376], [3.489, 3.881, 11.185], [8.281, 5.528, 11.686], [9.973, 4.476, 5.782], [3.756, 6.719, 11.063], [2.675, 9.069, 15.859], [5.882, 6.712, 7.326], [0.721, 7.422, 13.554], [7.978, 8.061, 11.565], [6.866, 9.899, 10.071], [1.796, 0.036, 7.63], [5.55, 1.588, 6.209], [4.544, 6.226, 8.084], [2.855, 8.079, 10.926], [3.195, 3.532, 8.176], [9.413, 6.774, 9.678], [2.017, 1.334, 11.879], [5.852, 3.517, 15.761], [2.943, 5.398, 11.697], [1.057, 1.199, 8.524], [6.973, 10.341, 8.535], [4.412, 6.795, 5.199], [4.245, 4.676, 7.702], [9.366, 8.758, 5.348], [4.045, 2.17, 8.285], [5.062, 3.932, 11.432], [7.913, 9.271, 5.928], [8.308, 4.665, 6.104], [7.144, 5.593, 5.3], [2.264, 9.379, 8.675], [2.826, 2.735, 12.183], [2.872, 6.86, 5.92], [5.365, 10.351, 8.177], [4.517, 6.39, 9.684], [7.734, 9.245, 7.577], [2.94, 0.166, 11.136], [6.051, 6.814, 5.714], [0.7, 1.724, 11.063], [7.751, 3.126, 6.078], [7.23, 9.502, 11.571], [9.643, 0.708, 14.49], [3.362, 1.907, 17.808], [0.346, 8.921, 14.15], [1.903, 3.441, 7.164], [10.409, 7.166, 12.172], [0.908, 4.65, 6.641], [4.93, 7.03, 12.114], [6.05, 9.769, 15.797], [0.64, 10.018, 6.658], [0.274, 8.526, 6.167], [4.538, 0.976, 7.327], [0.093, 0.728, 9.86], [1.712, 7.989, 5.53], [8.265, 0.012, 12.362], [8.284, 2.039, 19.52], [2.193, 5.806, 21.979], [10.307, 2.386, 19.636], [10.166, 2.311, 21.773], [7.31, 10.029, 14.822], [2.194, 9.307, 21.982], [4.564, 2.093, 19.631], [4.997, 5.912, 19.585], [7.728, 7.028, 16.31], [7.455, 7.612, 18.277], [1.085, 0.609, 15.851], [3.659, 9.305, 23.38], [6.324, 0.562, 22.278], [7.439, 2.313, 21.98], [4.911, 5.811, 21.796], [6.324, 7.56, 22.278], [7.767, 4.444, 16.966], [4.954, 0.559, 23.752], [2.876, 5.947, 16.463], [7.77, 4.062, 23.796], [10.41, 9.36, 19.521], [5.88, 3.881, 20.182], [1.101, 3.975, 20.115], [7.436, 9.312, 21.983], [9.354, 6.939, 18.369], [3.659, 2.305, 23.38], [8.916, 2.31, 23.36], [10.208, 7.561, 23.727], [7.768, 0.563, 23.795], [10.165, 5.81, 21.773], [3.658, 5.805, 23.377], [4.911, 9.311, 21.796], [6.986, 5.779, 19.106], [2.332, 4.0, 17.538], [2.511, 7.555, 23.796], [3.601, 7.439, 19.136], [2.511, 4.056, 23.796], [4.955, 7.557, 23.753], [1.079, 0.556, 22.261], [4.101, 9.639, 17.825], [0.057, 5.769, 19.562], [1.079, 4.055, 22.258], [3.783, 4.343, 18.866], [2.511, 0.555, 23.801], [7.404, 3.796, 18.824], [8.916, 5.809, 23.36], [3.688, 7.674, 17.034], [5.938, 2.214, 18.056], [10.21, 4.057, 23.728], [1.398, 9.39, 18.143], [10.207, 0.56, 23.728], [4.955, 4.059, 23.754], [6.006, 7.83, 20.015], [4.912, 2.312, 21.797], [6.018, 0.427, 19.922], [0.772, 7.602, 20.158], [4.448, 9.35, 19.786], [3.46, 0.532, 20.119], [2.194, 2.304, 21.982], [6.286, 5.642, 15.848], [1.079, 7.556, 22.258], [8.915, 9.31, 23.36], [7.611, 0.54, 18.37], [7.438, 5.811, 21.981], [6.69, 9.49, 17.286], [5.391, 6.62, 17.472], [7.769, 7.56, 23.795], [6.324, 4.061, 22.279], [10.164, 9.31, 21.773], [0.674, 2.616, 17.738], [0.649, 0.604, 20.195], [9.189, 4.279, 19.528], [1.675, 0.614, 13.329], [9.717, 0.53, 18.038], [10.052, 1.677, 16.524], [8.102, 1.69, 16.626], [3.179, 3.413, 15.783], [6.374, 5.27, 12.486], [4.705, 2.29, 16.425], [8.385, 9.264, 19.209], [9.73, 3.339, 15.595], [2.36, 7.367, 13.496], [0.433, 6.213, 14.617], [7.863, 3.214, 15.302], [9.605, 5.728, 16.271], [7.645, 4.897, 14.456], [7.52, 2.06, 13.925], [4.193, 8.732, 13.314], [5.091, 0.637, 15.723], [0.761, 5.276, 17.736], [4.969, 5.741, 14.378], [5.873, 9.554, 12.448], [2.844, 5.311, 14.359], [2.457, 10.334, 17.114]]}, "structure_after_r2SCAN": {"cell_angstrom": [10.5, 10.5, 29.0], "elements": "O Si Si Si O O O Si O O O O O O O Si O O Si Si O O Si O O Si O O Si O Si O Si O Si O O O Si O O O O O Si Si O O O Si O O O O Si O O Si O O O O O Si O Si O Si Si Si O O O O Hf O O O Hf Hf O Hf O Hf Hf O O Hf O O O O Hf O O O O Hf Hf O O O Hf O O Hf O O O O Hf O Hf Hf O O Hf Hf Hf O O O O O O O O O Hf O O Hf Hf Hf Hf O O O O Hf O O O O O O Ti O O Dy Ti O O O O Ti Dy O O Dy O O O O Dy Ti", "tags": "0001010110010101001110110111000101111000000100001001010101111010110001011212121111122222121211121222222211212221121212112122121111212212112221111111111111111111111111", "positions_angstrom": [[7.743, 0.365, 5.533], [9.655, 6.299, 8.152], [7.18, 1.645, 6.408], [9.005, 6.861, 11.238], [1.966, 5.513, 5.735], [2.867, 3.81, 9.747], [10.245, 7.582, 7.367], [2.029, 9.365, 10.252], [0.522, 9.84, 10.473], [6.762, 8.245, 5.339], [7.498, 1.3, 7.986], [9.07, 1.073, 9.845], [8.402, 5.485, 7.501], [4.938, 8.727, 15.197], [0.429, 5.288, 8.074], [8.054, 0.652, 13.72], [3.124, 0.401, 6.76], [3.268, 7.054, 7.498], [0.552, 10.631, 14.354], [3.589, 3.89, 11.184], [8.396, 5.464, 11.677], [9.973, 4.476, 5.782], [3.609, 6.731, 11.007], [2.462, 9.325, 15.774], [5.882, 6.712, 7.326], [0.613, 7.6, 13.506], [7.726, 7.886, 11.618], [7.01, 9.833, 10.04], [1.796, 0.036, 7.63], [5.55, 1.588, 6.209], [4.544, 6.226, 8.084], [2.526, 7.916, 10.783], [3.195, 3.532, 8.176], [9.364, 6.836, 9.655], [2.124, 1.316, 11.881], [5.713, 3.694, 15.531], [2.918, 5.372, 11.728], [1.057, 1.199, 8.524], [6.973, 10.341, 8.535], [4.412, 6.795, 5.199], [4.245, 4.676, 7.702], [9.366, 8.758, 5.348], [4.045, 2.17, 8.285], [5.141, 4.124, 11.424], [7.913, 9.271, 5.928], [8.308, 4.665, 6.104], [7.144, 5.593, 5.3], [2.264, 9.379, 8.675], [3.077, 2.624, 12.13], [2.872, 6.86, 5.92], [5.365, 10.351, 8.177], [4.479, 6.387, 9.688], [7.734, 9.245, 7.577], [2.906, -0.045, 11.254], [6.051, 6.814, 5.714], [0.884, 1.804, 11.04], [7.751, 3.126, 6.078], [7.194, 9.459, 11.569], [9.573, 0.876, 14.396], [3.198, 2.143, 17.634], [0.211, 9.078, 14.136], [1.903, 3.441, 7.164], [10.302, 7.375, 12.121], [0.908, 4.65, 6.641], [4.724, 7.264, 12.024], [5.878, 9.984, 15.619], [0.64, 10.018, 6.658], [0.274, 8.526, 6.167], [4.538, 0.976, 7.327], [0.078, 0.897, 9.876], [1.712, 7.989, 5.53], [8.305, -0.117, 12.352], [8.104, 2.278, 19.34], [1.974, 6.082, 21.824], [10.119, 2.668, 19.475], [9.947, 2.587, 21.617], [7.201, 10.219, 14.732], [1.975, 9.583, 21.827], [4.385, 2.354, 19.456], [4.823, 6.174, 19.417], [7.576, 7.235, 16.128], [7.275, 7.842, 18.077], [0.957, 0.857, 15.79], [3.441, 9.581, 23.224], [6.105, 0.838, 22.122], [7.22, 2.589, 21.825], [4.693, 6.087, 21.64], [6.105, 7.836, 22.123], [7.574, 4.632, 16.809], [4.736, 0.835, 23.597], [2.77, 6.145, 16.325], [7.551, 4.338, 23.641], [10.214, 9.644, 19.374], [5.698, 4.136, 20.03], [0.91, 4.243, 19.974], [7.218, 9.588, 21.827], [9.156, 7.138, 18.189], [3.441, 2.581, 23.224], [8.698, 2.586, 23.205], [9.99, 7.837, 23.572], [7.549, 0.839, 23.64], [9.946, 6.086, 21.617], [3.44, 6.081, 23.222], [4.692, 9.587, 21.641], [6.801, 6.024, 18.938], [2.18, 4.253, 17.354], [2.293, 7.831, 23.64], [3.421, 7.677, 18.957], [2.293, 4.332, 23.64], [4.736, 7.833, 23.597], [0.861, 0.832, 22.105], [3.972, 9.879, 17.663], [-0.124, 6.035, 19.383], [0.861, 4.331, 22.102], [3.612, 4.578, 18.701], [2.292, 0.831, 23.645], [7.226, 4.042, 18.671], [8.698, 6.085, 23.205], [3.519, 7.916, 16.848], [5.758, 2.475, 17.875], [9.991, 4.333, 23.573], [1.27, 9.672, 18.088], [9.988, 0.836, 23.573], [4.736, 4.335, 23.598], [5.808, 8.076, 19.881], [4.694, 2.588, 21.641], [5.828, 0.694, 19.755], [0.551, 7.871, 20.01], [4.267, 9.603, 19.62], [3.28, 0.792, 19.938], [1.975, 2.58, 21.826], [6.14, 5.836, 15.709], [0.86, 7.832, 22.102], [8.696, 9.586, 23.205], [7.441, 0.773, 18.186], [7.22, 6.087, 21.825], [6.494, 9.718, 17.124], [5.251, 6.89, 17.307], [7.551, 7.836, 23.639], [6.105, 4.337, 22.123], [9.946, 9.586, 21.617], [0.496, 2.867, 17.591], [0.441, 0.885, 20.052], [9.008, 4.534, 19.37], [1.697, 0.679, 13.347], [9.54, 0.748, 17.874], [9.878, 1.908, 16.366], [7.931, 1.901, 16.443], [3.033, 3.632, 15.606], [6.388, 5.641, 12.313], [4.554, 2.507, 16.237], [8.197, 9.496, 19.029], [9.549, 3.554, 15.45], [2.246, 7.561, 13.421], [0.328, 6.377, 14.533], [7.689, 3.386, 15.064], [9.419, 5.893, 16.112], [7.516, 5.114, 14.317], [7.478, 2.167, 13.718], [3.991, 9.024, 13.076], [4.943, 0.86, 15.538], [0.61, 5.528, 17.58], [4.871, 5.944, 14.232], [5.829, 9.687, 12.386], [2.772, 5.493, 14.192], [2.321, 10.603, 17.043]]}, "notes_on_the_results": {"known_limit": "Where our DFT code holds a lanthanide's 4f shell in the core, it uses pslibrary's PAW files with an added f projector. That projector was set by agreement with VASP, so a repeat in VASP isn't wholly independent. "}, "run_times": ["melt and quench of 2 cells with the learned potential PET-MAD, 64 runs (166 atoms): 2,446 to 5,198 s each on 4 vCPUs (AMD EPYC, Intel Xeon).", "r²SCAN relaxation in our DFT code, 127 runs (166 atoms): 114 to 1,018 s each on 16 vCPUs (AMD EPYC, Intel Xeon).", "HSE06 single point in our DFT code, 4 runs (166 atoms): 541 to 1,932 s each on 16 vCPUs (AMD EPYC, Intel Xeon)."]}